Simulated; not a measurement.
{"formula": "HfNiAu", "space_group": "I4mm", "property": "phonon-limited electrical resistivity", "method": {"name": "Harmonic phonons and their coupling to the electrons by linear response in r²SCAN, without spin–orbit coupling, and then the Boltzmann equation, whose result our own script scales to the converged plasma energy", "program": "dft", "known_error": "In our tests it gave 0.35 to 1.6 times the measured resistivities of 37 compounds, and typically 0.85 times."}, "notes": ["Its metals are perfectly ordered here, and a real alloy of them may not be. The resistivity is the ordered model's. Scattering by disorder is left out, and can far outweigh the phonons', so the disordered alloy's may be many times higher.", "The mesh of phonons stands for a supercell 13 Å wide. The electrons' smearing of 0.4 eV, with which the phonons were calculated, can hide a weak charge-density wave. For the sums over the Fermi surface, the phonons and their coupling were interpolated onto a much denser mesh.", "The resistivity that is given without an axis is the inverse of the conductivity's mean over directions, the mean free path is a mean too, and the plasma energy a root mean square.", "Spin–orbit coupling is left out, which may matter with Au.", "In our tests on 20 superconductors, λ in r²SCAN was typically 1.5 times the value inferred from experiment."], "caution": "Some of these results are doubtful; see the notes after them.", "values": {"resistivity_300K_microohm_cm": 14, "resistivity_by_axis_300K_microohm_cm": {"a": 12, "c": 18}, "resistivity_rise_300K_percent_per_K": 0.35, "resistivity_77K_microohm_cm": 2.5, "resistivity_of_8nm_wire_along_best_of_three_axes_300K_microohm_cm": 24, "current_weighted_mean_free_path_300K_nm": 12, "drude_lifetime_300K_fs": 18, "electronic_thermal_conductivity_by_wiedemann_franz_300K_W_per_m_K": 53, "plasma_energy_eV": 4.4, "plasma_energy_by_axis_eV": {"a": 4.7, "c": 3.7}, "root_mean_square_fermi_speed_1e6_m_per_s": 0.59, "states_of_both_spins_at_fermi_level_per_eV_per_atom": 0.34, "electron_phonon_coupling_lambda": 0.22, "transport_electron_phonon_coupling": 0.23, "phonon_energy_below_which_half_of_the_transport_coupling_lies_meV": 15, "phonon_energy_below_which_half_of_the_resistivity_at_77K_lies_meV": 14}, "structure": {"cell": {"a": 3.367, "c": 8.545}, "sites": [["Hf", "2a", 0, 0, 0], ["Ni", "2a", 0, 0, 0.3507], ["Au", "2a", 0, 0, 0.6782]], "relaxed_in": "r²SCAN", "starting_structure": "a calculated one, made by putting other elements into a structure from the Materials Project or the Crystallography Open Database and relaxing it with the learned potential PET-OMat"}, "ground_state": {"method": "r²SCAN", "program": "dft", "energy_above_hull_meV_per_atom": 16, "magnetic_order": "none"}, "notes_on_the_results": {"notes": ["In μΩ cm, the resistivity is 1207 times the transport coupling, λ_tr, over the square of the plasma energy in eV, times 0.97 for how fully 300 K excites the phonons, and times 0.98 for the rest: the current favours the states that scatter least, and the bands change within kT of the Fermi level. The rise with temperature and the value at 77 K are by Ziman's formula, which at 77 K lay 10 to 80% above the full Boltzmann equation in our tests.", "The wire is a square one along a, the best of three directions at right angles, whose walls scatter every electron diffusely. Wires in other directions may differ: in our two tests on cubic metals, they gave up to 7% more in NiAl, and about twice as much in ReO₃.", "The mean free path isn't scaled to the converged plasma energy, and its convergence with the mesh for the Fermi surface wasn't checked. With an eighth of the points on the mesh for the Fermi surface, the resistivity comes out within 1%, and the wire's differs by under 1%. The full mesh's density of states is within 3% of the converged one. The phonons' own mesh wasn't refined. At q = (0.5, 0, 0.5) in the reciprocal axes of the cell that is given, where a distortion would double the primitive cell, the phonons are merely interpolated, so an instability there could be missed."]}, "run_times": {"this_property": ["r²SCAN single point (3 atoms, 200 k-points): 7 s on 4 vCPUs (Intel Xeon).", "r²SCAN relaxation (3 atoms, 864 k-points, 4 steps): 16 s on 4 vCPUs (Intel Xeon).", "r²SCAN relaxation (3 atoms, 4,608 k-points, 4 steps): 11 s on 16 vCPUs (Intel Xeon).", "r²SCAN DFPT electron–phonon coupling with its ground state, Boltzmann resistivity and Eliashberg equations (3 atoms, 864 k-points, 32-point q-mesh, 16,384-point fine k- and q-mesh): 33 min on 16 vCPUs (Intel Xeon).", "Together these used 8.9 vCPU-hours."]}}